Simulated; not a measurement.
{"formula": "CaGe2O5", "space_group": "Pbam", "property": "point defect", "of": {"defect": "Sb on Ge's site", "site": ["Ge", "4e", 0, 0, 0.2466]}, "method": {"name": "HSE06 supercell at one k-point, with the atoms held where r²SCAN left them after a search in PBEsol, and corrected for its size", "program": "VASP 6.6.1, with our DFT code for the band gap and the permittivities, and pydefect 0.10.1 for the correction", "known_error": "Twenty donors' levels were 0.13 eV from measured ones on average, but the eight deeper than 0.1 eV were 0.3 off and the worst 1.2."}, "notes": ["Charges from +1 to −1 were calculated, in a supercell of 128 atoms whose images lie 11.4 Å apart. There, at one mean-value k-point, away from Γ, VASP relaxed eleven defect structures with PBEsol, and then, with r²SCAN, the best at each charge that the defect held. A relaxation stops, often at its first step in the second functional, once it is predicted to gain under 4 meV more in the first or 8 meV in the second, and that gain is counted. One that runs out of steps may have up to 50 meV left. The size correction (after Kumagai and Oba) uses a static permittivity of 9.2 to 10.8 by axis. Of two sites it is on the one that is lowest at a charge of +1, by 0.10 eV in PBEsol. Its other charges were started only there, and on another site its levels may differ.", "Only the nearest neighbours are listed, so longer bonds may be left out.", "The remaining notes are on the crystal's structure and ground state.", "The measured crystal that matches it was made under high pressure, and may be only metastable at normal pressure.", "The gap in r²SCAN is typically 20 to 30% too narrow, by our tests."], "caution": "Some of these results are doubtful; see the notes after them.", "values": {"host_band_gap_eV": 4.88, "stable_charges": null, "transition_levels": [{"charges": "+1/-1", "above_valence_band_eV": null, "below_conduction_band_eV": null}]}, "structure": {"cell": {"a": 7.314, "b": 8.294, "c": 5.722}, "sites": [["Ca", "4g", 0.1352, 0.3337, 0], ["Ge", "4e", 0, 0, 0.2466], ["Ge", "4h", 0.1086, 0.6458, 0.5], ["O", "4f", 0, 0.5, 0.2918], ["O", "4g", 0.1573, 0.0552, 0], ["O", "4h", 0.1567, 0.0719, 0.5], ["O", "8i", 0.1057, 0.7926, 0.2602]], "relaxed_in": "r²SCAN", "starting_structure": "a measured one from the Crystallography Open Database"}, "ground_state": {"method": "r²SCAN", "program": "our DFT code", "energy_above_hull_meV_per_atom": 0, "magnetic_order": "none"}, "notes_on_the_results": {"notes": ["VASP then ran HSE06 on three of the defect's structures and on the perfect cell, with the atoms held. Those are the states that were stable in r²SCAN or might become so, and the hybrid hasn't tested any other charge. The valence-band top is the perfect cell's highest level, moved by r²SCAN's step from its k-point to the true top, and the gap of 4.9 eV is HSE06's by our DFT code.", "As the Fermi level rises through the gap, the defect's charge seems to go from +1 to −1. (+1/−1) isn't settled: at a charge of 0, the study in r²SCAN, with self-interaction taken out, traps its electron, and the hybrid binds it less than that study does, and by under 0.6 eV if at all, on a structure from that study. Whatever that state's energy, the charges +1 and −1 cross 4.66 eV above the valence-band top and 0.22 eV below the conduction-band bottom, so the donor level is at least that deep. The charge of −1 may not be stable at all, since the state at a charge of 0 may lie lower.", "Counting from the valence-band top, the study from r²SCAN's energies, in the same gap, has (+1/0) at 4.26 eV. That study's energy at a charge of 0 isn't plain r²SCAN's, whose self-interaction tends to spread a carrier. The trapped electron's energy is taken from its orbital, as calculated in the same structure without that carrier. Not all of that study's levels are settled.", "At a charge of +1, it has 6 O at 1.96 to 2.00 Å, where Ge had 6 O at 1.88 to 1.94 Å. At a charge of −1, it has 5 O at 2.04 to 2.25 Å, where Ge had 6 O at 1.88 to 1.94 Å (of which 1 O is now 2.57 Å away), and one O atom has moved 0.9 Å away from the defect's site.", "With self-interaction taken out, the study in r²SCAN traps an electron 0.61 eV from the conduction-band bottom, at a charge of 0. Methods can differ by half an eV or more on such a carrier, even on one structure.", "These further numbers aren't settled. A state at a charge of 0 isn't counted, since a carrier is bound less than in r²SCAN with its self-interaction taken out. If it is counted, then by HSE06's own states, at +1, 0 and −1, the metastable (+1/0) lies 0.01 eV below the conduction-band bottom.", "No starting structure put a second electron into the first one's distortion, so a state with two may lie lower than any here, which would deepen its level or add one.", "HSE06 often makes so wide a gap too narrow, by a few tenths of an eV or, in the widest, by over 2 eV, so levels may lie further from one edge or both than is given, and one just inside the true gap may be missed."]}, "run_times": {"this_property": ["Our DFT code, r²SCAN single point (32 atoms, 24 k-points): 15 s on 4 vCPUs (AMD EPYC).", "Our DFT code, HSE06 single point with band energies (32 atoms, 16 k-points, bands at 1 k-point): 75 s on 16 vCPUs (AMD EPYC).", "Our DFT code, r²SCAN single point with band energies (32 atoms, 60 k-points, bands at 4 k-points): 20 s on 4 vCPUs (AMD EPYC).", "Our DFT code, r²SCAN DFPT Γ-point phonons, permittivity and Born charges with their ground state (32 atoms, 24 k-points, further k-points of its own for the field's response): 90 s on 16 vCPUs (AMD EPYC).", "pydefect, finite-size charge corrections, 18 runs: 2 to 3 s each on 4 vCPUs, summing to 46 s.", "Its runs, timed or not, include those on the perfect crystal, and the semilocal search for the defect's structures."]}}